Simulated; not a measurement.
{"formula": "C2H8Cl2MnN4O2", "space_group": "Iba2", "property": "electronic permittivity and Born charges", "method": {"name": "HSE06 perturbation theory, with the ions held, on the structure from r²SCAN+rVV10, in its magnetic order", "program": "dft", "known_error": "In our tests of HSE06 on 15 magnetic insulators, beside four in which it gave no value or didn't finish, the electronic permittivity was typically 6% from the measured one, and no crystal's mean error was much over 10%, except in two compounds of Eu, whose values were 20 and 51% too high, but no tested crystal was molecular or hydrogen-bonded or was made of layers or chains."}, "notes": ["The indices and the reflectance, at normal incidence, hold well below the gap and above the vibrations, and the polarisability is by Clausius and Mossotti's relation. A single permittivity is a mean over directions, and the single index and the reflectance follow from the mean electronic permittivity. The principal indices are listed lowest first, and the birefringence is their spread.", "Tensors have x along a and y in the plane of a and b, and a Born tensor is that of the atom at its site's listed position, with a row for each direction of the field. An element's sites are numbered in the structure's order.", "The structure's stability wasn't tested in HSE06.", "The remaining notes are on the crystal's structure and ground state.", "Without a U, the gap in r²SCAN+rVV10 of a compound with moments on an open d shell can be several times too narrow.", "r²SCAN+rVV10 can choose the wrong magnetic order, or give one to a crystal that really has none."], "caution": "Some of these results are doubtful; see the notes after them.", "structure": {"cell": {"a": 8.901, "b": 12.64, "c": 7.122}, "sites": [["Mn", "4a", 0, 0, 0.0004], ["C", "8c", 0.0717, 0.2411, 0.0105], ["O", "8c", 0.0207, 0.165, 0.5097], ["N", "8c", 0.0352, 0.3323, 0.0955], ["N", "8c", 0.2034, 0.2344, 0.9213], ["H", "8c", 0.0645, 0.3377, 0.6622], ["H", "8c", 0.1064, 0.3947, 0.0983], ["H", "8c", 0.2294, 0.1629, 0.866], ["H", "8c", 0.2117, 0.2133, 0.4453], ["Cl", "8c", 0.2076, 0.0108, 0.2486]], "relaxed_in": "r²SCAN+rVV10", "starting_structure": "a measured one from the Crystallography Open Database"}, "values": {"electronic_permittivity": 2.66, "refractive_index": 1.63, "principal_refractive_indices": [1.602, 1.646, 1.647], "birefringence": 0.045, "reflectance_below_the_gap": 0.058, "electronic_polarisability_Å3_per_formula_unit": 17.1, "electronic_permittivity_tensor": [[2.71, 0, 0], [0, 2.71, 0], [0, 0, 2.57]], "born_charges_e": [{"site": "Mn", "mean": 2.3, "tensor": [[1.98, 0.22, 0], [-0.07, 2.42, 0], [0, 0, 2.49]]}, {"site": "C", "mean": 1.98, "tensor": [[2.26, 0.4, -0.74], [0.58, 2.5, 0.61], [-0.86, 0.64, 1.17]]}, {"site": "O", "mean": -1.56, "tensor": [[-1.68, 0.68, 0.04], [0.63, -2.27, -0.08], [-0.08, -0.08, -0.74]]}, {"site": "N1", "mean": -1.09, "tensor": [[-0.78, 0.19, -0.01], [0.16, -1.5, -0.43], [0.07, -0.48, -0.98]]}, {"site": "N2", "mean": -1.17, "tensor": [[-1.62, -0.15, 0.48], [-0.1, -0.83, -0.01], [0.44, 0, -1.06]]}, {"site": "H1", "mean": 0.41, "tensor": [[0.49, 0.17, 0.02], [0.17, 0.29, -0.04], [0.1, -0.08, 0.46]]}, {"site": "H2", "mean": 0.45, "tensor": [[0.47, 0.23, 0.17], [0.25, 0.49, 0.01], [0.2, 0.05, 0.39]]}, {"site": "H3", "mean": 0.44, "tensor": [[0.2, -0.01, -0.01], [0.01, 0.64, 0.15], [0, 0.18, 0.48]]}, {"site": "H4", "mean": 0.55, "tensor": [[0.88, 0.4, -0.13], [0.22, 0.39, 0.08], [-0.12, 0.12, 0.38]]}, {"site": "Cl", "mean": -1.16, "tensor": [[-1.2, -0.04, 0.06], [0.06, -0.92, 0.01], [0.07, 0.05, -1.34]]}]}, "ground_state": {"method": "r²SCAN+rVV10", "program": "dft", "energy_above_hull_meV_per_atom": 25, "magnetic_order": "antiferromagnetic"}, "notes_on_the_results": {"notes": ["Those differ slightly, which adds to the error of any difference between the runs, and can by itself fail a check.", "The field's k-mesh was a little too coarse. So HSE06's response is corrected by half of the change that PBEsol+U shows from that mesh to a converged one, since HSE06's electronic permittivity changed by about that share in our tests. Uncorrected, the mean electronic permittivity is 2.65.", "The remaining notes are on the crystal's structure and ground state.", "Its volume ends 5% smaller than in the measured structure from which it began. The calculation leaves out thermal and zero-point expansion."]}, "run_times": {"this_property": ["HSE06 single point (38 atoms, 8 k-points, spin-polarised): 74 s on 16 vCPUs (Intel Xeon).", "HSE06 DFPT permittivity and Born charges with their ground state (38 atoms, 8 k-points, spin-polarised): 16 min on 32 vCPUs (Intel Xeon).", "PBEsol+U single point, 2 runs (38 atoms, spin-polarised): 7 s (32 k-points) and 45 s (128 k-points) on 16 vCPUs.", "PBEsol+U single point with band energies, 3 runs (38 atoms, 128 k-points, spin-polarised): from 81 s (bands at 49 k-points) to 2.4 min (bands at 78 k-points) on 16 vCPUs (Intel Xeon), summing to 5.4 min.", "PBEsol+U DFPT permittivity and Born charges with their ground state (38 atoms, 8 k-points, spin-polarised): 43 s on 16 vCPUs (AMD EPYC).", "PBEsol+U DFPT permittivity and Born charges with their ground state (38 atoms, 32 k-points, further k-points of its own for the field's response, spin-polarised): 2.1 min on 16 vCPUs (Intel Xeon).", "Together these used 11 vCPU-hours."]}}